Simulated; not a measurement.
{"formula": "WNi3Pd2", "space_group": "Cmmm", "property": "magnetic ground state among collinear orders", "method": {"name": "r²SCAN", "program": "dft", "known_error": "On metals of V to Ni other than oxides and halides in our tests, it told rightly whether a magnet has a net moment or is an antiferromagnet in 82 of 96, made strong magnets' net moments 14% too large on average, and gave moments to 13 of 22 that have no magnetic order. Its competing phases and elements may have used any of our builds. Put on one zero, their energies agreed within 0.13 meV per atom in nine of ten, but about one magnetic run in fifty ended in another state."}, "notes": ["The values leave out spin–orbit coupling."], "structure": {"cell": {"a": 3.791, "b": 11.234, "c": 3.6}, "sites": [["W", "2a", 0, 0, 0], ["Ni", "2c", 0.5, 0, 0.5], ["Ni", "4j", 0, 0.1586, 0.5], ["Pd", "4i", 0, 0.3382, 0]], "relaxed_in": "r²SCAN", "starting_structure": "a calculated one from the Alexandria database"}, "values": {"magnetic_order": "none", "kind_of_order_is_decided_in_this_method": true, "net_moment_μB_per_formula_unit": 0.0}, "ground_state": {"method": "r²SCAN", "program": "dft", "energy_above_hull_meV_per_atom": 87}, "notes_on_the_results": {"notes": ["No lower state came from starting with parallel or opposed spins."]}}